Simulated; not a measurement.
{"formula": "Nb3Ir", "space_group": "Pm-3n", "property": "relaxed structure and ground state", "method": {"name": "AM05", "program": "VASP 6.6.1", "in_general": "The crystal is relaxed with density functional theory in VASP, a plane-wave PAW code, using AM05, a GGA functional, with spin. DFT starts from a learned potential's guess (PET-MAD or PET-OMat) where that lies near the starting structure, and from the starting structure too where the guess goes far. A few collinear magnetic orders are tried wherever a moment survives, and the relaxation keeps the starting symmetry unless such an order lowers it. All this is at 0 K, for perfectly ordered crystals, without zero-point energy, spin–orbit coupling, a Hubbard U or long-range dispersion forces. VASP gives the energies, forces and stresses, and our own optimiser moves the atoms and the cell, with the stress corrected for the finite cutoff."}, "values": {"volume_Å3_per_atom": 16.61, "density_g_per_cm3": 11.77, "formation_energy_eV_per_atom": -0.419, "band_gap_eV": 0.0, "magnetic_order": "none"}, "structure": {"cell": {"a": 5.103}, "sites": [["Nb", "6c", 0.25, 0, 0.5], ["Ir", "2a", 0, 0, 0]], "relaxed_in": "AM05", "starting_structure": "a measured one from the Crystallography Open Database", "before_relaxation": {"space_group": "Pm-3n", "cell": {"a": 5.131}, "sites": [["Nb", "6c", 0.25, 0, 0.5], ["Ir", "2a", 0, 0, 0]]}}, "measured": ["Measured at an unlisted temperature: a = 5.131 Å (Geller et al., Journal of the American Chemical Society 77, 1502, 1955; COD 4124664). The relaxed volume is 1.6% smaller."], "notes_on_the_results": {"notes": ["Relaxed Nb₃Ir: space group Pm-3n, 8 atoms in the primitive cell, 16.61 Å³ per atom, 11.77 g/cm³", "Neighbours: Nb has 10 Nb (2 at 2.55 and 8 at 3.12 Å) and 4 Ir at 2.85 Å. Ir has 12 Nb at 2.85 Å [icosahedron].", "Formation energy: −0.419 eV per atom, from bcc Nb (space group Im-3m) and fcc Ir (space group Fm-3m).", "Magnetism: no moments. No lower state came from starting with parallel or opposed spins.", "Band gap (AM05): none, so it is a metal. The density of states at the Fermi level, averaged over about 0.1 eV, is 0.71 per eV per atom."]}, "run_times": {"this_calculation": ["VASP, AM05 single point, 8 runs (8 atoms): from 28 s (256 k-points, light settings) to 66 s (256 k-points, spin-polarised, light settings) on 16 vCPUs, summing to 5.9 min.", "VASP, AM05 single point (16 atoms, 128 k-points, spin-polarised, light settings): 1.9 min on 32 vCPUs (AMD EPYC).", "The learned potential PET-OMat, finite-difference Hessian to precondition DFT's relaxation (8 atoms): 7 s on 4 vCPUs (Intel Xeon).", "VASP, AM05 relaxation (8 atoms, 128 k-points, 3 steps): 72 s on 16 vCPUs (Intel Xeon).", "VASP, AM05 single point with band energies (8 atoms, 500 k-points, bands at 44 k-points): 95 s on 16 vCPUs (Intel Xeon).", "Together these used 3.4 vCPU-hours."]}}